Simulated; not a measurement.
{"formula": "LaCeBeN3", "space_group": "P2_1/m", "property": "spin–orbit splittings at the band edges", "method": {"name": "r²SCAN with spin–orbit coupling", "program": "dft", "known_error": "In our tests on 11 semiconductors with no atom heavier than tellurium, r²SCAN's split-off energies were typically 5% under the measured ones (in Carrier and Wei, arXiv:cond-mat/0403409), while its gaps are usually too narrow, and its spin splittings have had only one test against measurement (Sakano et al., arXiv:1205.3005)."}, "notes": ["The bands, and so the gap, were made self-consistent with spin–orbit coupling, with no atom moved.", "The crystal has an inversion, which with time reversal keeps every level twofold, so no band's spins are split.", "Coordinates of k are in the reciprocal axes of the conventional cell."], "structure": {"cell": {"a": 6.984, "b": 3.428, "c": 7.403, "beta": 100.1}, "sites": [["La", "2e", 0.2145, 0.25, 0.1714], ["Ce", "2e", 0.1887, 0.25, 0.6537], ["Be", "2e", 0.6005, 0.25, 0.0715], ["N", "2e", 0.4921, 0.25, 0.8504], ["N", "2e", 0.8467, 0.25, 0.1254], ["N", "2e", 0.8509, 0.25, 0.5808]], "relaxed_in": "r²SCAN", "starting_structure": "a calculated one from the Alexandria database"}, "values": {"r²SCAN_gap_without_the_coupling_eV": 1.0, "r²SCAN_gap_with_the_coupling_eV": 1.0, "valence_top_at": "zone-boundary point k = (0, 0, 0.5)", "conduction_bottom_at": "Γ", "valence_spin_splitting_meV": 0, "valence_spin_splitting_coefficient_α_eV_Å": 0, "conduction_spin_splitting_meV": 0, "conduction_spin_splitting_coefficient_α_eV_Å": 0}, "ground_state": {"method": "r²SCAN", "program": "dft", "energy_above_hull_meV_per_atom": 20, "magnetic_order": "none"}, "notes_on_the_results": {"notes": ["Without the coupling, neither edge is a threefold level that lies clear of the other bands, so no split-off energy is given.", "The remaining notes are on the crystal's structure and ground state.", "At its size, the gap in r²SCAN is typically 20 to 40% too narrow, by our tests, and can be under half the real one."]}, "run_times": {"this_property": ["r²SCAN+SOC single point with band energies (12 atoms, 60 k-points, with a search for the band edges over many further k-points): 25 s on 16 vCPUs (Intel Xeon)."]}}